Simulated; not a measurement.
{"formula": "Na5HgS3", "space_group": "C2/c", "property": "Bader charges", "method": {"name": "r²SCAN, with Bader's analysis of the density", "program": "our DFT code", "known_error": "In our tests on over 100 crystals, our DFT code's and VASP's mean charges of an element differed by 0.01 e in the median, and by about 0.3 e at most, in perchlorates, where our DFT code's match a calculation with all the electrons."}, "notes": ["Sites are numbered by element in the order of the structure's list, and are given only where an element's atoms differ by 0.05 e or more.", "A Bader charge is not an oxidation state: in a salt it's usually smaller, and in an alloy it also counts how the atoms share the space.", "Our own script averages the atoms' charges, and gives any maximum of the density on a bond between two like atoms of a non-metal or metalloid to those atoms.", "Electrons between the atoms, as in an electride, count as an atom's unless the density has a maximum there.", "The values leave out spin–orbit coupling."], "caution": "The crystal's structure or ground state is in some doubt; see the notes after the results.", "structure": {"cell": {"a": 14.707, "b": 6.562, "c": 9.273, "beta": 108.42}, "sites": [["Na", "4e", 0, 0.2626, 0.25], ["Na", "8f", 0.165, 0.2576, 0.5896], ["Na", "8f", 0.1654, 0.2487, 0.076], ["Hg", "4e", 0, 0.7702, 0.25], ["S", "4a", 0, 0, 0], ["S", "8f", 0.1716, 0.4877, 0.3363]], "relaxed_in": "r²SCAN", "starting_structure": "a calculated one from the Alexandria database"}, "values": {"mean_charges_e": {"Na": 0.84, "Hg": 0.04, "S": -1.41}, "charges_of_unlike_sites_e": {"S1": -1.2, "S2": -1.51}, "mean_basin_volumes_Å3": {"Na": 10.1, "Hg": 34.4, "S": 42.3}}, "ground_state": {"method": "r²SCAN", "program": "our DFT code", "energy_above_hull_meV_per_atom": 70, "magnetic_order": "none"}, "notes_on_the_results": {"notes": ["The remaining notes are on the crystal's structure and ground state.", "The ground state's bands, in r²SCAN, touch or overlap only slightly, and that functional can close a real gap."]}, "run_times": {"this_property": ["Our DFT code, r²SCAN single point with Bader charges (18 atoms, 240 k-points): 24 s on 16 vCPUs (Intel Xeon)."]}}